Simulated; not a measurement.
{"formula": "NaTa3O8", "space_group": "Ibam", "property": "point defect", "of": {"defect": "W on Ta's site", "site": ["Ta", "8j", 0.2395, 0.2628, 0]}, "method": {"name": "DD-RSH-CAM supercell at one k-point, with the atoms held where r²SCAN left them after a search in PBEsol, and corrected for its size, with a higher spin's energy counted from its closed shell's by a second code", "program": "VASP 6.6.1, with our DFT code for the band gap and the permittivities, our DFT code for the energy of a higher spin against its closed shell, and pydefect 0.10.1 for the correction", "known_error": "Seventeen donors' levels were 0.19 eV from measured ones on average, but the six deeper than 0.1 eV were 0.4 off and the worst 1.7. None of those checks against measurement had a state whose energy was counted from its closed shell's by a second code, as one is here."}, "notes": ["Charges from +1 to −1 were calculated, in a supercell of 96 atoms whose images lie 10.1 Å apart. There, at one mean-value k-point, away from Γ, VASP relaxed eleven defect structures with PBEsol, and then, with r²SCAN, the best at each charge that the defect held. A relaxation stops, often at its first step in the second functional, once it is predicted to gain under 4 meV more in the first or 8 meV in the second, and that gain is counted. One that runs out of steps may have up to 50 meV left. The size correction (after Kumagai and Oba) uses a static permittivity of 22 to 74 by axis. Of two sites it is on the one that is lowest at a charge of +1, by 0.04 eV in PBEsol. Its other charges were started only there, and on another site its levels may differ.", "Where W has a partly filled d or f shell, its levels are less sure, since its structures and spins come from semilocal functionals, and a hybrid too can misplace such a shell.", "Spin–orbit coupling is left out, though it is strong in the 5d shell of W, so any level or spin that involves that shell is less sure.", "The remaining notes are on the crystal's structure and ground state.", "A real form can lie above another if it is made at high pressure or temperature. DFT can also misrank two forms, as r²SCAN puts rutile above anatase, and hcp Co above bcc.", "In a wide-gap oxide of Ti, V, Nb, Ta, Mo or W, the gap in r²SCAN is typically 0 to 15% below the measured edge of absorption, by our tests."], "caution": "Some of these results are doubtful; see the notes after them.", "values": {"host_band_gap_eV": 5.22, "stable_charges": [1, 0, -1], "transition_levels": [{"charges": "+1/0", "above_valence_band_eV": 3.59, "below_conduction_band_eV": 1.63}, {"charges": "0/-1", "above_valence_band_eV": 4.43, "below_conduction_band_eV": 0.79}]}, "structure": {"cell": {"a": 7.244, "b": 10.411, "c": 7.024}, "sites": [["Na", "4a", 0, 0, 0.25], ["Ta", "4b", 0.5, 0, 0.25], ["Ta", "8j", 0.2395, 0.2628, 0], ["O", "8j", 0.0112, 0.8272, 0], ["O", "8j", 0.115, 0.4298, 0], ["O", "16k", 0.1947, 0.358, 0.2968]], "relaxed_in": "r²SCAN", "starting_structure": "a measured one from the Crystallography Open Database"}, "ground_state": {"method": "r²SCAN", "program": "our DFT code", "energy_above_hull_meV_per_atom": 8, "magnetic_order": "none"}, "notes_on_the_results": {"notes": ["VASP then ran DD-RSH-CAM on three of the defect's structures and on the perfect cell, with the atoms held. Those are the states that were stable in r²SCAN or might become so, with any other spin that lay lowest in PBEsol but that neither of the two could hold, and the hybrid hasn't tested any other charge. The valence-band top is the perfect cell's highest level, moved by r²SCAN's step from its k-point to the true top, and the gap of 5.2 eV is DD-RSH-CAM's by our DFT code. These values leave out spin–orbit coupling, which hardly changes the ground state's gap. DD-RSH-CAM's share of exact exchange falls from 100% at short range to 19% at long range, which is the inverse of the crystal's electronic permittivity, and is half way between at 0.3 Å. Where a band edge is made of d levels whose shell isn't full, DD-RSH-CAM's gap can be far too wide: by 1 to 3 eV in the monoxides from MnO to NiO (Liu et al., 2020, J. Phys.: Condens. Matter 32, 015502). In our tests it is 0.7 eV too wide in TiO₂, whose shell is empty, and in LiCoO₂, whose cobalt has no moment, it is 6.5 eV where HSE06 gives 4.2.", "As the Fermi level rises through the gap, the defect's charge goes from +1 to 0, then −1. (+1/0) lies 3.59 eV above the valence-band top and 1.63 eV below the conduction-band bottom. (0/−1) lies 4.43 eV above the valence-band top and 0.79 eV below the conduction-band bottom.", "At a charge of +1, it has 7 O at 1.86 to 2.30 Å, where Ta had 7 O at 1.93 to 2.33 Å. At a charge of 0, with one unpaired electron and 83% of the atoms' spin on one W, it has 7 O at 1.91 to 2.32 Å, where Ta had 7 O at 1.93 to 2.33 Å. At a charge of −1, with two unpaired electrons and 72% of the atoms' spin on one W, it has 7 O at 1.94 to 2.34 Å, where Ta had 7 O at 1.93 to 2.33 Å.", "Where a closed shell's last filled and first empty orbitals lay close in energy and were at least partly localised, our DFT code relaxed it in r²SCAN both without spin and as a triplet. For the charge of −1, where they lay 0.33 eV apart, the triplet was then relaxed in VASP too, and there it lies 0.01 eV lower than the closed shell. So the spin at −1 is unsure in r²SCAN. Our DFT code then ran DD-RSH-CAM on both spins, each held at its own structure in r²SCAN. The higher spin's energy is VASP's for the closed shell plus our DFT code's difference, and its atoms' spins are our DFT code's, by Hirshfeld's partition. In DD-RSH-CAM the triplet at −1 is 0.50 eV lower than the closed shell, and takes its place. No state with opposed spins and no net moment was sought.", "At a charge of −1, DD-RSH-CAM leaves a force of 1.4 eV/Å, net of any in the perfect cell, on an atom, so that state might gain up to some tenths of an eV by relaxing.", "Each charge's spin was chosen at a k-point that splits degenerate levels, and in PBEsol unless another came close there or a triplet was run as above, so a higher one may be the true one. Only the nearest neighbours are listed, so longer bonds may be left out.", "The remaining notes are on the crystal's structure and ground state.", "The crystal lies 8 meV per atom above another structure of this formula, one built by analogy with a form of LiTa₃O₈, in space group C2/c."]}, "run_times": {"this_property": ["Our DFT code, r²SCAN DFPT permittivity and Born charges with their ground state (24 atoms, 48 k-points, further k-points of its own for the field's response): 20 s on 4 vCPUs (AMD EPYC 9R45).", "Our DFT code, RPA@r²SCAN dielectric matrix at one q-point with its ground state (24 atoms, 4 k-points, 1,105 empty bands, 150 eV screening cutoff): 33 s on 16 vCPUs (Intel Xeon).", "Our DFT code, DD-RSH-CAM single point (24 atoms, 3×3×3 k-mesh): 33 s on 16 vCPUs (Intel Xeon).", "Our DFT code, DD-RSH-CAM's screened stand-in single point with band energies (24 atoms, 3×3×3 k-mesh, bands at 3 k-points): 65 s on 16 vCPUs (Intel Xeon).", "Our DFT code, r²SCAN single point (24 atoms, 48 k-points): 17 s on 4 vCPUs (Intel Xeon Platinum 8488C).", "Our DFT code, HSE06 single point with band energies (24 atoms, 3×3×3 k-mesh, bands at 3 k-points): 69 s on 16 vCPUs (Intel Xeon).", "Our DFT code, r²SCAN single point with band energies (24 atoms, 4×4×4 k-mesh, bands at 4 k-points): 18 s on 4 vCPUs (Intel Xeon).", "Our DFT code, r²SCAN DFPT Γ-point phonons, permittivity and Born charges with their ground state (24 atoms, 48 k-points, further k-points of its own for the field's response): 2.7 min on 4 vCPUs (Intel Xeon 6975P-C).", "pydefect, finite-size charge corrections, 16 runs: 2 to 5 s each on 4 vCPUs (AMD EPYC), summing to 44 s.", "Our DFT code, r²SCAN relaxation of a supercell's atoms, to compare its spins, 2 runs (96 atoms, 1 k-point): 3.5 min (2 steps) and 20 min (spin-polarised, 6 steps) on 4 vCPUs (Intel Xeon).", "Our DFT code, DD-RSH-CAM single point of a supercell, to compare its spins, 2 runs (96 atoms, 1 k-point): 10 min and 54 min (spin-polarised) on 4 vCPUs (Intel Xeon).", "Its runs, timed or not, include those on the perfect crystal, and the semilocal search for the defect's structures."]}}